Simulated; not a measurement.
{"formula": "Yb2Cu2In", "space_group": "P4/mbm", "property": "optical response and colour of a metal", "method": {"name": "r²SCAN", "program": "dft", "known_error": "In our tests on 21 metals, its reflectance near 633 nm missed the measured one by 4 percentage points in the median, but by 19 to 28 in copper, TiN and AuAl₂, and in an earlier test by 38 in VN."}, "notes": ["The spectrum is that of independent particles, without local fields or spin–orbit coupling. The free electrons' damping isn't calculated, but taken as 0.1 eV. The transitions between bands are smeared by 0.1 eV, and their lifetimes, which would smooth peaks and dips, are left out.", "A reflectance is a flat surface's at normal incidence, and the colour is that of its mirror reflection in daylight. They and ε are means over polarisations. The film is free-standing and has that mean ε, and the sunlight is AM1.5G. The sphere is far smaller than the wavelength, and a value for a range is a mean over photon energy.", "r²SCAN puts the filled d bands of Cu too high, so any transitions from them begin too low, in a true metal by some tenths of an eV. Correlation, which makes the electrons of a narrow f band heavier, is left out, so the real plasma energies are probably lower. r²SCAN misplaces the f levels of Yb, so the transitions from or to them are unreliable.", "The lowest plasmon is taken as the first energy at which ε₁ rises through zero with an ε₂ under 2, or under 5 if that zero is sharp. The strongest peak of energy loss can lie far higher. Over 8 eV ε₁ often grazes zero, so the plasmon can be many eV wide, and another zero could have counted. Its energy hasn't been tested against measurement.", "The remaining notes are on the crystal's structure and ground state.", "A real form can lie above another if it is made at high pressure or temperature. DFT can also misrank two forms, as r²SCAN puts rutile above anatase, and hcp Co above bcc.", "r²SCAN binds trivalent Yb too weakly, by about 0.6 eV for each Yb atom beyond its usual error, and divalent YbCl₂ by 0.4, in our tests against measurement. It also puts Yb's filled 4f levels too high, which narrows the gap of a compound of divalent Yb or closes it."], "caution": "The crystal's structure or ground state is in some doubt; see the notes after the results.", "values": {"unscreened_plasma_energy_of_free_electrons_eV": 3.59, "least_unscreened_plasma_energy_over_polarisations_eV": 3.49, "polarisation_of_plasmon_and_onset": "none, as they are those of the mean ε", "lowest_plasmon_eV": 12.33, "interband_onset_eV": null, "reflectance_percent": {"450 nm": 53, "550 nm": 60, "633 nm": 65, "650 nm": 65}, "permittivity_at_633_nm": {"ε1": -9.3, "ε2": 15}, "interband_ε2": {"0.5 eV": 84, "0.75 eV": 85, "1 eV": 39, "1.25 eV": 27, "1.5 eV": 18, "2 eV": 14, "3 eV": 7.5, "5 eV": 4.2}, "plasmonic_quality_−ε1/ε2_at_633_nm": 0.62, "colour_CIELAB": {"L*": 82, "a*": 1, "b*": 7, "C*": 7}, "sunlight_absorbed_by_an_opaque_piece_percent": 33, "daylight_through_a_10_nm_film_percent": 32, "width_of_hyperbolic_range_eV": 0.0, "absorption_of_a_small_sphere_in_water_um2_per_um3": {"400 to 700 nm": 25, "700 to 1350 nm": 4.6}, "mean_interband_ε2_from_800_to_2500_nm": 50}, "structure": {"cell": {"a": 7.412, "c": 3.814}, "sites": [["Yb", "4g", 0.1795, 0.6795, 0], ["Cu", "4h", 0.384, 0.884, 0.5], ["In", "2b", 0, 0, 0.5]], "relaxed_in": "r²SCAN", "starting_structure": "a calculated one from the Materials Project"}, "ground_state": {"method": "r²SCAN", "program": "dft", "energy_above_hull_meV_per_atom": 19, "magnetic_order": "none"}, "notes_on_the_results": {"notes": ["The free electrons' plasma energy is 3.59 eV (3.5 across c and 3.8 along c). With the transitions between bands, the lowest plasmon lies at 12.33 eV, where the mean ε₁ rises through zero and ε₂, with the free electrons' part, is 0.70.", "Up to 8 eV, the mean ε₂ of the transitions between bands has a local peak of 9.3 at 3.7 eV. It is already over 1 at 0.3 eV, the lowest energy that is looked at, so no onset is given. A clear window, in which it stays under 1 just above the plasmon, is looked for only where the plasmon lies under 5 eV.", "Between 0.5 and 5 eV, a small sphere of it in water absorbs with its most prominent peak at 3.31 eV, where its cross-section for each volume is 47 μm² per μm³ and ε is −2.4 + 6.1i for the polarisation that absorbs most. By 5 eV that cross-section has risen further, to 122. The sphere's plasmon needs ε₁ near −3.5 and a small ε₂.", "From 2.84 eV to 3.51 eV, ε₁ is negative for one polarisation and positive for another. But to count as hyperbolic it has to be larger in size than ε₂ in both, and no such range is 0.05 eV wide. Within that stretch it comes nearest at 3.24 eV, where ε is −3.2 + 6.4i across c and 2.1 + 8.2i along c.", "The remaining notes are on the crystal's structure and ground state.", "The crystal lies 19 meV per atom above another structure of this formula, one built by analogy in space group Cmmm.", "One compound that might be among its lowest competing phases, Yb₂₈In₁₁ (structure by analogy, space group Imm2, with 39 atoms in its primitive cell), went uncalculated, so the energy above the hull may be too low.", "Spin–orbit coupling takes the ground state's density of states at the Fermi level from 0.89 to 1.86 per eV per atom. So large a change may come from a sharp peak, and is then unreliable."]}, "run_times": {"this_property": ["r²SCAN single point with independent-particle optics (10 atoms, 300 k-points, 80 empty bands): 40 min on 4 vCPUs (AMD EPYC)."]}}